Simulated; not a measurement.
{"material": "Mo₂S₃ on Si(110)", "family": "metallic compounds on silicon and germanium", "design": {"semiconductor": "Si", "face": "(110)", "contact": "Mo2S3"}, "name": "Mo₂S₃ on Si(110)", "semiconductor": "Si", "semiconductor_face": "(110)", "contact": "Mo2S3", "contact_structure": "relaxed from COD 1527605", "contact_space_group": "P2_1/m", "spin": "none, so any magnetic order is left out", "terminating_element": null, "segregated_element": null, "method": "Periodic cells of alternating semiconductor and contact, each with two interfaces and its own orientation of the contact, which takes the strain. The learned potential PET-MAD chose each cell's endings and arrangement. Our DFT code then relaxed all but the semiconductor's middle in r²SCAN (PAW, 480 eV). A barrier joins r²SCAN's Fermi level to the bulk's HSE06 band edges through the electrostatic potential in that middle, with spin–orbit coupling in the valence edge. It and the interface energy are means of the cell's two interfaces. The interface energy is against the bulk semiconductor and the strained contact, whose strain energy is the learned potential's, at the chemical potentials given, which are in the middle of any range that is left free, and against the pure element for any added atoms. That with no reservoir has each cell at the potentials that favour it least, of those that the two crystals allow. A relaxation has settled once its forces are under 0.12 eV/Å and the next step promises under 0.03 eV, or once they are under 0.35 eV/Å and two steps have gained under 0.03 eV.", "check_against_measurements": {"summary": "This method failed its comparison with measurements on such contacts. Against published barriers of 12 compound contacts on Si and Ge, half of them sputtered nitrides and most with one reading, it was 0.30 eV off (root mean square). The difference between two contacts was 0.36 eV off, which is worse than the 0.26 eV of predicting none, and had the right sign in only 7 of 18 pairs that differ by 0.2 eV or more. Three of the nitrides, including the worst miss, had an amorphous layer at the interface, which the calculation lacks, but it fails without them too. SiGe and interface energies are unchecked. So these values are this method's, and aren't known to be a real contact's.", "properties": {}}, "notes": ["every interface is clean and at 0 K; the search lets the outer 3 to 4 Å of each crystal mix, which for a reactive metal can take up most or all of the contact, as that may be only 11 Å thick", "the search is short and can miss the lowest arrangement, and the barriers have no image lowering or band bending", "the k-mesh is shifted to leave out the zone's centre, so states at a band's very edge aren't sampled; a negative barrier means that the Fermi level lies in the band, and its size is rough", "VASP supplied the band edges' small steps from the k-mesh to the true extrema, and the spin–orbit shift"], "caution": "Some of these results are doubtful; see the notes after them.", "electron_barrier_eV": -0.01, "hole_barrier_eV": 1.13, "hse06_band_gap_eV": 1.12, "interface_energy_J_per_m2": 0.13, "interface_energy_with_no_reservoir_J_per_m2": 1.25, "values_are": "means over the cells", "cells_without_a_result": 0, "barrier_standard_error_eV": 0.14, "barrier_standard_error_is": "from the 0.14 eV by which such a contact's cells usually scatter", "chemical_potentials_against_the_elements_eV": {"Si": 0.0, "Mo": -1.02, "S": -0.68}, "cells": [{"contact_face": "(10-1)", "contact_strains_percent": [3.8, -0.5], "area_angstrom2": 62.8, "formula": "Mo16S37Si75", "electron_barrier_eV": -0.01, "hole_barrier_eV": 1.13, "interface_energy_J_per_m2": 0.13, "k_mesh": [4, 4, 1], "largest_force_eV_per_angstrom": 0.178, "relaxation_settled": true, "thickest_mixed_layer_angstrom": 1.9, "contact_atoms": 53, "contact_atoms_over_3.6_angstrom_from_the_semiconductors": 39, "structure_from_the_learned_potential": {"lattice_angstrom": [[3.846, 5.44, 0.0], [-7.693, 5.44, 0.0], [-3.013, -1.554, 40.215]], "species": ["S", "S", "S", "S", "S", "S", "S", "S", "S", "S", "Si", "S", "S", "Si", "Si", "Si", "Si", "Si", "S", "Si", "Si", "Si", "Si", "Si", "Si", "Si", "Si", "Si", "Si", "Si", "Si", "Si", "Si", "Si", "Si", "Si", "Si", "Si", "Si", "Si", "Si", "Si", "Si", "Si", "Si", "Si", "Si", "Si", "Si", "Si", "Si", "Si", "Si", "Si", "Si", "Si", "Si", "Si", "Si", "Si", "Si", "Si", "Si", "Si", "Si", "Si", "Si", "Si", "Si", "Si", "Si", "Si", "Si", "Si", "Si", "Si", "Si", "Si", "Si", "Si", "Si", "Si", "Si", "Si", "Si", "S", "Si", "S", "Si", "S", "Si", "S", "S", "S", "S", "S", "S", "S", "S", "S", "Mo", "Mo", "Mo", "Mo", "Mo", "Mo", "Mo", "Mo", "S", "S", "S", "S", "S", "S", "S", "S", "S", "S", "S", "S", "Mo", "Mo", "Mo", "Mo", "Mo", "Mo", "Mo", "Mo"], "cartesian_positions_angstrom": [[-3.904, 6.682, -16.907], [-1.851, 9.285, -16.921], [-2.484, 3.646, -16.518], [-0.457, 6.27, -16.336], [2.934, 6.012, -16.347], [1.029, 3.113, -16.49], [-3.756, 8.857, -14.482], [1.0, 5.053, -13.306], [-5.069, 5.554, -13.214], [-3.034, 3.056, -13.028], [2.51, 3.605, -13.027], [-0.263, 1.478, -12.937], [-1.866, 6.365, -12.691], [-6.014, 7.099, -12.096], [-4.265, 4.243, -11.752], [-0.479, 4.947, -11.747], [-1.41, 2.772, -11.704], [-1.98, 8.016, -11.286], [-3.872, 9.28, -11.124], [-5.752, 6.7, -9.747], [-1.812, 1.486, -9.693], [-3.814, 5.357, -9.665], [0.063, 5.648, -9.593], [-3.832, 10.842, -9.523], [-1.956, 6.796, -9.357], [-5.787, 8.118, -7.796], [0.053, 4.127, -7.763], [-3.849, 4.049, -7.704], [-1.869, 2.764, -7.718], [-3.891, 9.495, -7.622], [-1.954, 8.191, -7.536], [-1.916, 6.764, -5.71], [-5.776, 6.798, -5.81], [-1.911, 1.393, -5.785], [-3.851, 5.433, -5.784], [-0.02, 0.017, -5.745], [0.033, 5.441, -5.787], [-3.846, 4.08, -3.846], [-3.846, 9.519, -3.846], [0.0, 4.08, -3.846], [-1.923, 8.159, -3.846], [1.923, 2.72, -3.846], [-1.923, 2.72, -3.846], [-1.923, 6.8, -1.923], [-5.77, 6.8, -1.923], [-1.923, 1.36, -1.923], [-3.846, 5.44, -1.923], [0.0, 0.0, -1.923], [0.0, 5.44, -1.923], [-3.846, 4.08, 0.0], [-3.846, 9.519, 0.0], [0.0, 4.08, 0.0], [-1.923, 8.159, 0.0], [1.923, 2.72, 0.0], [-1.923, 2.72, 0.0], [-1.923, 6.8, 1.923], [-5.77, 6.8, 1.923], [-1.923, 1.36, 1.923], [-3.846, 5.44, 1.923], [0.0, 0.0, 1.923], [0.0, 5.44, 1.923], [-3.846, 4.08, 3.846], [-3.846, 9.519, 3.846], [0.0, 4.08, 3.846], [-1.923, 8.159, 3.846], [1.923, 2.72, 3.846], [-1.923, 2.72, 3.846], [-1.901, 6.782, 5.765], [-5.806, 6.782, 5.816], [-1.922, 1.386, 5.744], [-3.85, 5.449, 5.809], [-0.037, -0.009, 5.741], [0.03, 5.443, 5.763], [-3.914, 9.382, 7.544], [-1.876, 2.789, 7.626], [-1.929, 8.198, 7.642], [0.042, 4.152, 7.729], [-3.838, 4.108, 7.771], [-5.836, 8.06, 7.828], [-3.844, 10.618, 9.456], [-1.692, 1.378, 9.461], [0.057, 5.687, 9.566], [-1.924, 6.945, 9.603], [-3.775, 5.444, 9.776], [-5.884, 6.598, 9.806], [-4.298, 9.268, 11.113], [-0.768, 2.676, 11.214], [-0.199, 4.739, 11.459], [-2.555, 8.093, 11.59], [1.031, 1.674, 11.808], [-3.443, 4.533, 11.978], [-2.451, 2.701, 12.551], [-5.358, 4.04, 12.921], [-3.179, 6.504, 12.994], [-0.687, 6.924, 15.072], [0.626, 3.868, 15.02], [-1.155, 1.062, 15.213], [-2.769, 4.212, 15.295], [-5.483, 6.196, 15.522], [-3.755, 8.968, 15.533], [-5.246, 3.751, 15.724], [-3.097, 6.705, 15.691], [-0.659, 4.991, 16.644], [-2.725, 1.988, 16.63], [2.035, 4.731, 16.73], [0.269, 2.291, 16.75], [-3.176, 8.457, 17.793], [-4.881, 5.943, 17.762], [-2.535, 6.19, 17.894], [-4.643, 3.505, 17.933], [0.75, 5.863, 18.33], [-1.296, 3.213, 18.163], [-5.614, 8.229, 18.389], [-7.389, 5.542, 18.322], [-3.092, 8.559, 20.521], [-4.917, 5.752, 20.5], [-1.584, 5.443, 20.601], [-3.424, 2.662, 20.748], [1.815, 5.062, 20.933], [-0.255, 2.496, 20.96], [-5.599, 8.081, 21.059], [-7.341, 5.657, 21.064], [-3.071, 6.306, 22.175], [-4.818, 3.828, 22.154], [-0.234, 6.355, 22.297], [-1.974, 3.826, 22.29], [2.232, 4.574, 23.086], [0.478, 2.107, 23.19]]}, "structure_relaxed_in_r2scan": {"lattice_angstrom": [[3.846, 5.44, 0.0], [-7.693, 5.44, 0.0], [-2.943, -1.498, 40.352]], "species": ["S", "S", "S", "S", "S", "S", "S", "S", "S", "S", "Si", "S", "S", "Si", "Si", "Si", "Si", "Si", "S", "Si", "Si", "Si", "Si", "Si", "Si", "Si", "Si", "Si", "Si", "Si", "Si", "Si", "Si", "Si", "Si", "Si", "Si", "Si", "Si", "Si", "Si", "Si", "Si", "Si", "Si", "Si", "Si", "Si", "Si", "Si", "Si", "Si", "Si", "Si", "Si", "Si", "Si", "Si", "Si", "Si", "Si", "Si", "Si", "Si", "Si", "Si", "Si", "Si", "Si", "Si", "Si", "Si", "Si", "Si", "Si", "Si", "Si", "Si", "Si", "Si", "Si", "Si", "Si", "Si", "Si", "S", "Si", "S", "Si", "S", "Si", "S", "S", "S", "S", "S", "S", "S", "S", "S", "Mo", "Mo", "Mo", "Mo", "Mo", "Mo", "Mo", "Mo", "S", "S", "S", "S", "S", "S", "S", "S", "S", "S", "S", "S", "Mo", "Mo", "Mo", "Mo", "Mo", "Mo", "Mo", "Mo"], "cartesian_positions_angstrom": [[-3.945, 6.603, -16.965], [-1.908, 9.169, -17.016], [-2.586, 3.59, -16.566], [-0.474, 6.194, -16.377], [2.926, 5.988, -16.459], [1.011, 2.987, -16.537], [-3.787, 8.888, -14.491], [0.958, 5.049, -13.308], [-5.092, 5.566, -13.212], [-3.036, 3.107, -13.028], [2.478, 3.591, -13.054], [-0.299, 1.458, -12.926], [-1.895, 6.395, -12.671], [-6.049, 7.1, -12.095], [-4.262, 4.282, -11.746], [-0.506, 4.949, -11.738], [-1.432, 2.759, -11.692], [-1.974, 8.048, -11.272], [-3.911, 9.243, -11.106], [-5.762, 6.709, -9.745], [-1.815, 1.468, -9.685], [-3.809, 5.374, -9.656], [0.06, 5.634, -9.585], [-3.824, 10.827, -9.511], [-1.944, 6.803, -9.355], [-5.794, 8.12, -7.79], [0.045, 4.123, -7.755], [-3.843, 4.048, -7.708], [-1.868, 2.751, -7.715], [-3.89, 9.491, -7.612], [-1.949, 8.193, -7.533], [-1.912, 6.765, -5.709], [-5.775, 6.797, -5.811], [-1.911, 1.392, -5.78], [-3.847, 5.432, -5.785], [-0.02, 0.016, -5.743], [0.035, 5.438, -5.786], [-3.846, 4.08, -3.846], [-3.846, 9.519, -3.846], [0.0, 4.08, -3.846], [-1.923, 8.159, -3.846], [1.923, 2.72, -3.846], [-1.923, 2.72, -3.846], [-1.923, 6.8, -1.923], [-5.77, 6.8, -1.923], [-1.923, 1.36, -1.923], [-3.846, 5.44, -1.923], [0.0, 0.0, -1.923], [0.0, 5.44, -1.923], [-3.846, 4.08, 0.0], [-3.846, 9.519, 0.0], [0.0, 4.08, 0.0], [-1.923, 8.159, 0.0], [1.923, 2.72, 0.0], [-1.923, 2.72, 0.0], [-1.923, 6.8, 1.923], [-5.77, 6.8, 1.923], [-1.923, 1.36, 1.923], [-3.846, 5.44, 1.923], [0.0, 0.0, 1.923], [0.0, 5.44, 1.923], [-3.846, 4.08, 3.846], [-3.846, 9.519, 3.846], [0.0, 4.08, 3.846], [-1.923, 8.159, 3.846], [1.923, 2.72, 3.846], [-1.923, 2.72, 3.846], [-1.898, 6.784, 5.76], [-5.799, 6.791, 5.815], [-1.917, 1.392, 5.743], [-3.849, 5.452, 5.798], [-0.03, -0.0, 5.731], [0.034, 5.447, 5.764], [-3.911, 9.4, 7.531], [-1.877, 2.793, 7.622], [-1.93, 8.203, 7.623], [0.044, 4.157, 7.728], [-3.84, 4.109, 7.751], [-5.832, 8.072, 7.817], [-3.832, 10.633, 9.443], [-1.695, 1.386, 9.461], [0.056, 5.682, 9.576], [-1.925, 6.945, 9.58], [-3.782, 5.447, 9.742], [-5.88, 6.627, 9.796], [-4.353, 9.239, 11.042], [-0.792, 2.684, 11.214], [-0.262, 4.754, 11.474], [-2.587, 8.091, 11.551], [1.016, 1.679, 11.802], [-3.5, 4.545, 11.947], [-2.516, 2.707, 12.506], [-5.418, 4.06, 12.853], [-3.221, 6.521, 12.952], [-0.649, 6.97, 15.124], [0.645, 3.875, 15.053], [-1.107, 0.995, 15.232], [-2.822, 4.231, 15.304], [-5.469, 6.183, 15.564], [-3.764, 8.938, 15.612], [-5.268, 3.73, 15.819], [-3.067, 6.686, 15.753], [-0.662, 4.966, 16.685], [-2.671, 1.936, 16.668], [2.054, 4.687, 16.774], [0.257, 2.29, 16.778], [-3.214, 8.409, 17.877], [-4.854, 5.895, 17.817], [-2.514, 6.159, 17.95], [-4.674, 3.464, 18.027], [0.743, 5.805, 18.352], [-1.316, 3.206, 18.205], [-5.656, 8.124, 18.435], [-7.374, 5.484, 18.38], [-3.134, 8.504, 20.57], [-4.918, 5.663, 20.559], [-1.588, 5.405, 20.684], [-3.384, 2.625, 20.809], [1.846, 4.992, 20.957], [-0.247, 2.455, 21.047], [-5.599, 7.999, 21.104], [-7.334, 5.616, 21.125], [-3.086, 6.272, 22.249], [-4.769, 3.803, 22.252], [-0.256, 6.376, 22.365], [-1.963, 3.799, 22.35], [2.267, 4.51, 23.132], [0.485, 2.09, 23.265]]}}], "notes_on_the_results": {"notes": ["at electron barriers under 0.11 eV the Fermi level is inside r²SCAN's own conduction band, whose electrons may hold the barrier up", "in its cell the two crystals have mixed, so the interface isn't abrupt: the barrier there is that of the mixed layer found, and not of the contact's own crystal and face, and the interface energy includes the heat of that reaction, as far as this thin cell and short search let it go", "the search could add or remove atoms at the chemical potentials given, as if from a reservoir, and the interface energy includes what that gained; had the two crystals been their only source, with pure elements left over, the same cells would give 1.25 J/m², or less if those elements reacted in turn"]}, "run_times": ["structure search with the learned potential PET-MAD, 4 runs (128 to 228 atoms): 486 to 1,152 s each on 16 vCPUs (AMD EPYC, Intel Xeon).", "r²SCAN relaxation in our DFT code (128 atoms): 112 s on 16 vCPUs (AMD EPYC).", "r²SCAN single point in our DFT code (128 atoms): 196 s on 16 vCPUs (AMD EPYC)."]}